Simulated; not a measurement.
{"formula": "HgCdS2", "space_group": "Pnma", "property": "orbital make-up of the electronic states", "method": {"name": "r²SCAN+rVV10, with Löwdin's projections of the states", "program": "our DFT code", "known_error": "In our tests on 61 crystals, our DFT code and VASP agreed within 0.05 eV on a centre and 1 point on a share nine times in ten, but another choice of orbitals often changes a share by 10 to 60% of itself, and typically moves a centre by 0.1 eV, or by 0.3 for an early metal's d and 0.7 for a metal's p."}, "notes": ["Our DFT code projects the states on free atoms' orbitals, made orthogonal by Löwdin's method, and our own script averages over energy, so counts and shares are approximate.", "A shell's centre is the mean energy of the middle 80% of its filled states, over all its element's atoms, and its marks are the means around their 10% and 90% points. Its count includes its share of the bonds, so a formally empty shell has one too.", "In our tests against measurement (in arXiv:1505.05245 and arXiv:2007.11150), r²SCAN put the d states of Zn and Cd 1.6 to 3.2 eV too high.", "Energies are from the valence-band top, and states are counted down to −17 eV. A shell may have gaps between its marks, so its centre is a mean and needn't be a level. Weight in a distant band can pull a mark far out, and the centre too.", "The shares of the highest filled and the lowest empty state are means over any states that are degenerate with them. Those within 0.3 eV can differ, since a flatter band nearby can outweigh that state.", "These states are calculated without spin–orbit coupling, which would split Hg 5d."], "caution": "Some of these results are doubtful; see the notes after them.", "values": {"filled_shells": {"Hg 5d": {"electrons_per_atom": 9.9, "centre_eV": -6.51, "lower_mark_eV": -7.0, "upper_mark_eV": -4.9}, "Cd 4d": {"electrons_per_atom": 10.0, "centre_eV": -8.13, "lower_mark_eV": -8.3, "upper_mark_eV": -7.6}, "S 3p": {"electrons_per_atom": 5.1, "centre_eV": -2.52, "lower_mark_eV": -6.1, "upper_mark_eV": -0.8}}, "shares_within_0.3_eV_of_the_valence_band_top_percent": {"S 3p": 88, "Hg 5d": 6, "Cd 4d": 4, "the rest": 2}, "shares_within_0.3_eV_of_the_conduction_band_bottom_percent": {"S 3p": 15, "Hg 5d": 1, "the rest": 85}, "shares_of_the_highest_filled_state_percent": {"S 3p": 89, "Hg 5d": 6, "Cd 4d": 4, "the rest": 1}, "shares_of_the_lowest_empty_state_percent": {"S 3p": 5, "the rest": 95}}, "structure": {"cell": {"a": 6.691, "b": 3.868, "c": 14.867}, "sites": [["Hg", "4c", 0.192, 0.25, 0.1699], ["Cd", "4c", 0.3253, 0.25, 0.9234], ["S", "4c", 0.2058, 0.25, 0.5614], ["S", "4c", 0.3078, 0.25, 0.3278]], "relaxed_in": "r²SCAN+rVV10", "starting_structure": "a calculated one from the Alexandria database"}, "ground_state": {"method": "r²SCAN+rVV10", "program": "our DFT code", "energy_above_hull_meV_per_atom": 92, "magnetic_order": "none"}, "notes_on_the_results": {"notes": ["At the conduction-band bottom the band is so light that few k-points lie near it, so the shares within 0.3 eV of it may be off by 10 points.", "The rest of the states lies in shells that aren't named, such as most elements' outer s, or in no orbital, as between the atoms. At the conduction-band bottom it is so large that the named shells are a poor description. Most metals' empty p shells aren't projected on, so their neighbours' counts and shares take in part of that weight.", "The remaining notes are on the crystal's structure and ground state.", "Another structure of this formula, one built by analogy in space group P-4m2, lies 66 meV per atom below the crystal.", "In r²SCAN+rVV10, a gap as narrow as this crystal's is often half the real one, or less."]}, "run_times": {"this_property": ["Our DFT code, r²SCAN+rVV10 single point with density of states (16 atoms, 120 k-points, 504-point k-mesh for the density of states): 61 s on 16 vCPUs (Intel Xeon)."]}}